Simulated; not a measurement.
{"formula": "AgZn2InTe4", "space_group": "I-42m", "property": "band gap", "method": {"name": "HSE06, without phonons or spin–orbit coupling, but for the values that name the coupling", "program": "dft", "known_error": "In our tests on 80 compounds of Cu or Ag, HSE06 missed the measured gap by 0.35 eV on average, and was usually too narrow."}, "notes": ["The change that spin–orbit coupling makes to the gap is from HSE06 made self-consistent with it."], "values": {"band_gap_eV": 1.53, "gap_type": "direct", "valence_top_at": "Γ", "conduction_bottom_at": "Γ", "least_direct_gap_eV": 1.53, "band_gap_with_spin_orbit_eV": 1.25, "least_direct_gap_with_spin_orbit_eV": 1.25}, "structure": {"cell": {"a": 6.259, "c": 12.528}, "sites": [["Ag", "2a", 0, 0, 0], ["Zn", "4d", 0, 0.5, 0.25], ["In", "2b", 0, 0, 0.5], ["Te", "8i", 0.2472, 0.2472, 0.1335]], "relaxed_in": "r²SCAN+rVV10", "starting_structure": "a calculated one from the Materials Project"}, "ground_state": {"method": "r²SCAN+rVV10", "program": "dft", "energy_above_hull_meV_per_atom": 10, "band_gap_eV": 1.08, "band_gap_with_spin_orbit_eV": 0.84, "magnetic_order": "none"}, "run_times": {"this_property": ["HSE06 single point with band energies (8 atoms, 75 k-points, bands at 3 k-points): 47 s on 16 vCPUs (AMD EPYC).", "HSE06 single point (8 atoms, 16 k-points): 23 s on 16 vCPUs (Intel Xeon).", "HSE06+SOC single point (8 atoms, 16 k-points): 2.7 min on 16 vCPUs (Intel Xeon).", "Together these used 62 vCPU-minutes."]}}